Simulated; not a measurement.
{"formula": "GdScO3", "space_group": "Pnma", "property": "the electronic and static permittivities, Born charges and optical vibrations at Γ", "method": {"name": "the dielectric response, starting from the crystal as relaxed in r²SCAN0", "program": "our DFT code", "run_in": "r²SCAN, with HSE06's ε∞", "as_run": ["A magnet's response isn't set up here in r²SCAN0, so the crystal was relaxed again in r²SCAN. Its cell is then 1.0% larger, and its gap on the k-mesh is 4.62 eV."], "in_general": "Perturbation theory gives the electronic permittivity and, except in most magnets, the Born charges. Where it can't take the ground state's functional, another stands in. Harmonic vibrations give the ions' part. Against measurements, r²SCAN's electronic permittivity was typically 5% off (HSE06's 2%), at worst 31% high or 66% low, and the top frequency 3%. Across 120 crystals, r²SCAN's static permittivity was typically 4% off below 20, and 21% above. Our DFT code gives the electrons' response and force constants. A repeat uses VASP. Our own scripts take slopes where runs give only forces or Berry phases, impose symmetry and sum rules, find the modes, and apply Gonze and Lee's formulas."}, "notes": ["A magnet's response isn't set up here in r²SCAN0, so the crystal was relaxed again in r²SCAN. Its cell is then 1.0% larger, and its gap on the k-mesh is 4.62 eV."], "caution": "Some of these results are doubtful; see the notes after them.", "structure": {"cell": {"a": 5.73, "b": 7.914, "c": 5.464}, "sites": [["Gd", "4c", 0.0604, 0.25, 0.4823], ["Sc", "4a", 0, 0, 0], ["O", "4c", 0.4499, 0.25, 0.6207], ["O", "8d", 0.1958, 0.5632, 0.6935]], "relaxed_in": "r²SCAN0", "starting_structure": "a measured one from the Crystallography Open Database"}, "values": {"electronic_permittivity": "4.21 (in HSE06, on the structure from r²SCAN)", "static_permittivity": 25.7, "refractive_index": "2.051 (in HSE06, on the structure from r²SCAN)", "birefringence": "0.049 (in HSE06, on the structure from r²SCAN)", "lowest_optical_vibration_at_Γ_in_cm⁻¹": "84 (in r²SCAN)", "highest_vibration_at_Γ_without_the_longitudinal_shift_in_cm⁻¹": "664 (in r²SCAN)", "highest_vibration_at_Γ_with_the_longitudinal_shift_in_cm⁻¹": 697}, "notes_on_the_results": {"notes": ["Our DFT code calculated the vibrations at Γ and the Born charges in r²SCAN, from the forces and the Berry phases with atoms moved, for the relaxed crystal, in its magnetic order. Perturbation theory here doesn't take that functional with spin, so the electronic permittivity is HSE06's, on the same structure. The field's k-mesh was a little too coarse. So the response is corrected by half of the change that PBEsol shows from that mesh to a converged one, since HSE06's electronic permittivity changed by about that share in our tests. Uncorrected, its mean is 4.20. In our tests HSE06's electronic permittivity was 5% below the measured one in MnO, and 7 to 25% below PBEsol+U's in four oxides.", "Electronic permittivity ε∞, with the ions held: 4.26 along a, 4.08 along b and 4.28 along c, with a mean of 4.21. Well below the gap and above the vibrations, the mean gives a refractive index of 2.051, and the birefringence is 0.049.", "Born charges in e, as means over directions: Gd +3.92 (principal values +3.57, +3.90 and +4.29), Sc +4.01, O1 −2.66 (principal values −3.01, −2.99 and −1.98), O2 −2.63 (principal values −3.25, −2.51 and −2.14).", "Static permittivity, with the ions free and the cell held: 22.2 along a, 29.1 along b and 26.0 along c, with a mean of 25.7. Of the 21.5 that the ions add to the mean, 5.23 comes from the vibration at 124 cm⁻¹ (kinetic energy 69% O, 20% Gd and 11% Sc), 3.75 from that at 166 cm⁻¹ (55% O, 29% Gd and 16% Sc) and 2.06 from that at 193 cm⁻¹ (42% O, 33% Gd and 25% Sc). The lowest vibration that adds 0.1 or more is at 98 cm⁻¹ (83% Gd and 12% Sc), and adds 0.28. The polar vibrations' mean frequency, weighted by what each adds and taken over inverse squares, is 178 cm⁻¹.", "Optical vibrations at Γ, without the longitudinal shift, run from 84 to 664 cm⁻¹, and number 57. The lowest one's kinetic energy is 77% Gd and 17% O, and the highest one's 100% O. With the field that a long polar wave brings, the highest frequency in any direction is 697 cm⁻¹, and that vibration's kinetic energy is 76% O and 20% Sc.", "For comparison, the crystal was relaxed again and calculated wholly in PBEsol. Its volume there is 1.7% smaller. That gives a mean electronic permittivity of 5.06 and a static one of 28.0, with the lowest vibration at 81 cm⁻¹."], "on_the_method": {"caveats": ["Our DFT code calculated the vibrations at Γ and the Born charges in r²SCAN, from the forces and the Berry phases with atoms moved, for the relaxed crystal, in its magnetic order. Perturbation theory here doesn't take that functional with spin, so the electronic permittivity is HSE06's, on the same structure. The field's k-mesh was a little too coarse. So the response is corrected by half of the change that PBEsol shows from that mesh to a converged one, since HSE06's electronic permittivity changed by about that share in our tests. Uncorrected, its mean is 4.20. In our tests HSE06's electronic permittivity was 5% below the measured one in MnO, and 7 to 25% below PBEsol+U's in four oxides."]}}, "run_times": {"this_calculation": ["Our DFT code, r²SCAN single point (20 atoms, 36 k-points, spin-polarised): 36 s on 4 vCPUs (Intel Xeon).", "Our DFT code, r²SCAN single point (20 atoms, 150 k-points, spin-polarised): 16 s on 16 vCPUs (AMD EPYC).", "Our DFT code, r²SCAN relaxation (20 atoms, 36 k-points, spin-polarised, 5 steps): 22 s on 16 vCPUs (Intel Xeon).", "Our DFT code, r²SCAN single point with band energies, 2 runs (20 atoms, 150 k-points, spin-polarised): 39 s (bands at 4 k-points) and 1.7 min (bands at 70 k-points) on 16 vCPUs (Intel Xeon).", "Our DFT code, r²SCAN finite-difference Γ-point phonons with their ground state (20 atoms, 36 k-points, spin-polarised): 24 min on 16 vCPUs (Intel Xeon).", "Our DFT code, r²SCAN single point with Berry-phase polarisation (20 atoms, 60 k-points, spin-polarised): 3.5 min on 4 vCPUs (Intel Xeon).", "Our DFT code, r²SCAN single point with Berry-phase polarisation, 17 runs (20 atoms, 60 k-points, spin-polarised): 52 s to 2.0 min each on 16 vCPUs, summing to 20 min.", "Our DFT code, HSE06 single point (20 atoms, 18 k-points, spin-polarised): 75 s on 16 vCPUs (Intel Xeon).", "Our DFT code, HSE06 DFPT permittivity and Born charges with their ground state (20 atoms, 18 k-points, spin-polarised): 9.8 min on 32 vCPUs (Intel Xeon).", "Our DFT code, PBEsol single point, 3 runs (20 atoms, spin-polarised): from 27 s (36 k-points) to 67 s (150 k-points) on 4 vCPUs (Intel Xeon), summing to 2.6 min.", "Our DFT code, PBEsol single point with band energies, 3 runs (20 atoms, 150 k-points, spin-polarised): from 23 s to 40 s (both of those: bands at 70 k-points) on 16 vCPUs, summing to 93 s.", "Our DFT code, PBEsol single point with band energies (20 atoms, 150 k-points, bands at 4 k-points, spin-polarised): 70 s on 4 vCPUs (Intel Xeon).", "Our DFT code, PBEsol DFPT permittivity and Born charges with their ground state, 2 runs (20 atoms, spin-polarised): 1.8 min (18 k-points) and 3.5 min (36 k-points, 144-point k-mesh for the field's response in a reduced basis) on 16 vCPUs (Intel Xeon).", "Our DFT code, PBEsol relaxation (20 atoms, 36 k-points, spin-polarised, 6 steps): 26 s on 16 vCPUs (Intel Xeon).", "Our DFT code, PBEsol DFPT Γ-point phonons, permittivity and Born charges with their ground state (20 atoms, 36 k-points, 144-point k-mesh for the field's response in a reduced basis, spin-polarised): 15 min on 16 vCPUs (Intel Xeon).", "Together these used 24 vCPU-hours."]}}